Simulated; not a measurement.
{"formula": "TaPtSe5", "space_group": "Cmcm", "property": "one free layer's structure and bands, and the energy to peel it off the crystal", "method": {"name": "r²SCAN+rVV10", "program": "dft", "known_error": "In our tests its exfoliation energies lay within the wide scatter of measurements for three crystals and 35% under the one measurement for a fourth, and of gapless layers only graphene has been compared, whose work function it put 0.3 eV too low."}, "notes": ["The layer's values leave out spin–orbit coupling.", "The shortest contact between the crystal's layers is Se–Se.", "The layer was relaxed with about 14 Å of vacuum between its images, keeping its symmetry, and wasn't tested for distortions or unstable vibrations. Its cell is converged to about 0.3% by its stress, with any steps made between relaxations in fixed cells.", "The space group and the ground state are the bulk crystal's, as are the sizes of the errors in the later notes, though their warnings about the method hold for the layer too."], "structure": {"free_layer": {"layer_group_in_its_standard_setting": "pmma", "cell": {"a": 3.512, "b": 14.265, "gamma": 90.0}, "columns": ["element", "x", "y", "height_Å"], "atoms": [["Pt", 0.0, 0.0, 0.0], ["Pt", 0.0, 0.5, 0.0], ["Ta", 0.5, 0.25, -0.016], ["Ta", 0.5, 0.75, 0.016], ["Se", 0.0, 0.25, -1.968], ["Se", 0.5, 0.0828, -1.347], ["Se", 0.5, 0.4172, -1.347], ["Se", 0.0, 0.6472, -1.34], ["Se", 0.0, 0.8528, -1.34], ["Se", 0.0, 0.1472, 1.34], ["Se", 0.0, 0.3528, 1.34], ["Se", 0.5, 0.5828, 1.347], ["Se", 0.5, 0.9172, 1.347], ["Se", 0.0, 0.75, 1.968]], "relaxed_in": "r²SCAN+rVV10"}, "bulk_crystal": {"cell": {"a": 3.51, "b": 12.692, "c": 14.294}, "sites": [["Pt", "4a", 0, 0, 0], ["Ta", "4c", 0, 0.4947, 0.25], ["Se", "4c", 0, 0.8418, 0.25], ["Se", "8f", 0, 0.1027, 0.1483], ["Se", "8f", 0, 0.3923, 0.0809]], "relaxed_in": "r²SCAN+rVV10", "starting_structure": "a guess, made by putting other elements into another crystal's structure, and relaxing or resizing it with learned potentials"}}, "values": {"exfoliation_energy_meV_per_Å2": 19.6, "exfoliation_energy_meV_per_atom": 70, "layer_band_gap_eV": 0.0, "layer_states_at_fermi_level_per_eV_per_atom": 0.18, "layer_work_function_eV": 5.57, "layer_magnetic_order": "none", "layer_thickness_between_outermost_nuclei_Å": 3.94, "layer_strain_when_freed_percent": {"least": -0.2, "greatest": 0.1}, "layer_spacing_in_the_crystal_Å": 6.35, "shortest_contact_between_layers_Å": 3.79}, "ground_state": {"method": "r²SCAN+rVV10", "program": "dft", "energy_above_hull_meV_per_atom": 24, "magnetic_order": "none"}, "run_times": {"this_property": ["r²SCAN+rVV10 single point, 10 runs (14 atoms): from 19 s (64 k-points, cell with vacuum) to 2.3 min (704 k-points) on 16 vCPUs (Intel Xeon), summing to 11 min.", "r²SCAN+rVV10 relaxation in a fixed cell, 4 runs (14 atoms, 64 k-points, cell with vacuum): from 34 s (5 steps) to 44 s (4 steps) on 16 vCPUs (Intel Xeon), summing to 2.7 min.", "r²SCAN+rVV10 single point with band energies (14 atoms, 64 k-points, bands at 72 k-points, cell with vacuum): 86 s on 16 vCPUs (Intel Xeon).", "Together these used 4.1 vCPU-hours."]}}